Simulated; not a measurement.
{"formula": "Na3Ca3AlP4", "space_group": "P6_3mc", "property": "refractive index and optical absorption", "method": {"name": "r²SCAN by independent particles, moved to HSE06's gap, without excitons, local fields, phonons or spin–orbit coupling", "program": "dft", "known_error": "In our tests on 54 crystals with direct gaps over 1.2 eV, it missed the refractive index measured below the gap by 3% on average, while Abbe numbers were about a quarter too high, and absorption near the edge was often only half the measured."}, "notes": ["The onsets share the error of HSE06's gap. In our tests on 150 semiconductors to which it gave 1 to 4 eV, HSE06 missed the measured gap by 0.3 eV on average, and was up to about 1 eV too narrow in ionic ones.", "The remaining notes are on the crystal's structure and ground state.", "The gap in r²SCAN is typically 20 to 30% too narrow, by our tests."], "caution": "Some of these results are doubtful; see the notes after them.", "values": {"refractive_index_at_long_wavelengths": 2.56, "electronic_permittivity": 6.55, "refractive_index_at_589_nm": 2.87, "refractive_index_at_589_nm_by_polarisation": {"across c": 2.85, "along c": 2.9}, "birefringence_at_long_wavelengths": 0.016, "birefringence_at_589_nm": 0.048, "abbe_number": null, "onset_of_direct_absorption_at_1_per_μm_eV": 2.24, "onset_above_band_gap_eV": 0.33, "onset_of_direct_absorption_at_10_per_μm_eV": 3.06, "direct_absorption_at_589_nm_per_μm": 0.65, "efficiency_of_an_ideal_solar_cell_0.5_μm_thick_by_direct_absorption_percent": 15.9}, "structure": {"cell": {"a": 9.158, "c": 7.025}, "sites": [["Na", "6c", 0.1357, 0.8643, 0], ["Ca", "6c", 0.474, 0.526, 0.3301], ["Al", "2b", "1/3", "2/3", 0.7096], ["P", "2b", "1/3", "2/3", 0.0546], ["P", "6c", 0.1919, 0.8081, 0.603]], "relaxed_in": "r²SCAN", "starting_structure": "a measured one from the Crystallography Open Database"}, "ground_state": {"method": "r²SCAN", "program": "dft", "energy_above_hull_meV_per_atom": 0, "magnetic_order": "none"}, "notes_on_the_results": {"notes": ["Every transition is moved up by 0.36 eV, which makes the least direct gap 1.91 eV, as in HSE06. That is also its band gap.", "The transition across r²SCAN's least direct gap, at Γ, is weak: its Kane energy 2|p|²/m is 0.65 eV, as a mean over polarisations (0.00 across c and 1.9 along c). The first transition at that point whose mean Kane energy is 1 eV or more lies 0.96 eV higher.", "Direct absorption that is under 1 per μm, but can still matter in a thick piece, begins at the least direct gap of 1.91 eV.", "Some polarisation reaches 1 per μm at 1.96 eV, and at 2.77 eV all of them do, a spread of 0.80 eV. By axis, it is first reached at 2.77 eV across c and 1.96 eV along c.", "Up to 9 eV, the mean ε₂, smoothed, has a peak of 12 at 4.5 eV.", "Light of 589 nm lies above the direct gap, so the index there is the real part of a complex one, which we haven't tested and which can change fast with the wavelength. The mean index rises by 0.2626 from 656 to 486 nm, for an Abbe number of 7.1, which doesn't count, since the crystal absorbs at or near those wavelengths.", "Sunlight (AM1.5G) offers 16.8 mA/cm² above the band gap of 1.91 eV, of which a film 500 nm thick on a mirror, with no reflection at its front, absorbs 10.9. With only the radiative loss of a perfect absorber with that gap, a film's efficiency would be 15.9%."]}, "run_times": {"this_property": ["HSE06 single point with band energies (22 atoms, 36 k-points, bands at 1 k-point): 38 s on 16 vCPUs (AMD EPYC).", "r²SCAN single point with independent-particle optics, 2 runs (22 atoms, 36 k-points): 41 s (1 k-point for the optics, 68 empty bands) and 13 min (125 empty bands) on 4 vCPUs (AMD EPYC).", "Together these used 67 vCPU-minutes."]}}